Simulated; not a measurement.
{"formula": "SrCa2Cl6", "space_group": "P-31m", "property": "orbital make-up of the electronic states", "method": {"name": "r²SCAN+rVV10, with Löwdin's projections of the states", "program": "our DFT code", "known_error": "In our tests on 61 crystals, our DFT code and VASP agreed within 0.05 eV on a centre and 1 point on a share nine times in ten, but another choice of orbitals often changes a share by 10 to 60% of itself, and typically moves a centre by 0.1 eV, or by 0.3 for an early metal's d and 0.7 for a metal's p."}, "notes": ["Our DFT code projects the states on free atoms' orbitals, made orthogonal by Löwdin's method, and our own script averages over energy, so counts and shares are approximate.", "A shell's centre is the mean energy of the middle 80% of its filled states, over all its element's atoms, and its marks are the means around their 10% and 90% points. Its count includes its share of the bonds, so a formally empty shell has one too.", "Energies are from the valence-band top, and states are counted down to −17 eV. A shell may have gaps between its marks, so its centre is a mean and needn't be a level. Weight in a distant band can pull a mark far out, and the centre too.", "The shares of the highest filled and the lowest empty state are means over any states that are degenerate with them. Those within 0.3 eV can differ, since a flatter band nearby can outweigh that state.", "The rest of the states lies in shells that aren't named, such as most elements' outer s, or in no orbital, as between the atoms. Most metals' empty p shells aren't projected on, so their neighbours' counts and shares take in part of that weight.", "The empty d shells of Sr and Ca are projected on for the shares, and not for the counts.", "The d shells of Sr and Ca are wide enough to take in part of the neighbours' states, so their weight in the filled states can be too high.", "The remaining notes are on the crystal's structure and ground state.", "The gap of a halide in r²SCAN+rVV10 is typically 25 to 35% too narrow, by our tests."], "structure": {"cell": {"a": 6.973, "c": 6.171}, "sites": [["Sr", "1a", 0, 0, 0], ["Ca", "2d", "1/3", "2/3", 0.5], ["Cl", "6k", 0.3482, 0, 0.2573]], "relaxed_in": "r²SCAN+rVV10", "starting_structure": "a calculated one, made by putting other elements into a structure from the Materials Project or the Crystallography Open Database and relaxing it with the learned potential PET-OMat"}, "values": {"filled_shells": {"Cl 3p": {"electrons_per_atom": 5.8, "centre_eV": -1.09, "lower_mark_eV": -1.9, "upper_mark_eV": -0.3}}, "shares_within_0.3_eV_of_the_valence_band_top_percent": {"Cl 3p": 98, "Ca 3d": 1, "Sr 4d": 1}, "shares_within_0.3_eV_of_the_conduction_band_bottom_percent": {"Ca 3d": 67, "Sr 4d": 16, "Cl 3p": 3, "the rest": 14}, "shares_of_the_highest_filled_state_percent": {"Cl 3p": 100}, "shares_of_the_lowest_empty_state_percent": {"Ca 3d": 66, "Sr 4d": 20, "Cl 3p": 2, "the rest": 12}}, "ground_state": {"method": "r²SCAN+rVV10", "program": "our DFT code", "energy_above_hull_meV_per_atom": 31, "magnetic_order": "none"}, "run_times": {"this_property": ["Our DFT code, r²SCAN+rVV10 single point with density of states, 2 runs (9 atoms, 4×4×4 k-mesh, 9×9×9 k-mesh for the density of states): 8 to 18 s each on 16 vCPUs (Intel Xeon).", "Of these, the runs added for the analysis of the shells (methods run: r²SCAN+rVV10) used 2.1 vCPU-minutes.", "Of these, the runs added for the analysis of the band edges (methods run: r²SCAN+rVV10) used 4.8 vCPU-minutes.", "A calculation may also rest on runs that weren't added for it."]}}